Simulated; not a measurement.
{"formula": "Rb2CaVF6", "space_group": "Fm-3m", "property": "Bader charges", "method": {"name": "r²SCAN+U (U = 1 eV on V), with Bader's analysis of the density", "program": "our DFT code", "known_error": "In our tests on over 100 crystals, our DFT code's and VASP's mean charges of an element differed by 0.01 e in the median, and by about 0.3 e at most, in perchlorates, where our DFT code's match a calculation with all the electrons."}, "notes": ["A Bader charge is not an oxidation state: in a salt it's usually smaller, and in an alloy it also counts how the atoms share the space.", "Our own script averages the atoms' charges, and gives any maximum of the density on a bond between two like atoms of a non-metal or metalloid to those atoms.", "The remaining notes are on the crystal's structure and ground state.", "In our tests on five chlorides and bromides, the gap in r²SCAN with a U was up to 1.5 eV too narrow. We have tested no fluoride, whose gap may be several eV too narrow.", "r²SCAN+U can choose the wrong magnetic order, or give one to a crystal that really has none."], "caution": "The crystal's structure or ground state is in some doubt; see the notes after the results.", "structure": {"cell": {"a": 8.62}, "sites": [["Rb", "8c", 0.25, 0.25, 0.25], ["Ca", "4a", 0, 0, 0], ["V", "4b", 0.5, 0.5, 0.5], ["F", "24e", 0.2581, 0, 0]], "relaxed_in": "r²SCAN+U (U = 1 eV on V)", "starting_structure": "a calculated one from the Alexandria database"}, "values": {"mean_charges_e": {"Rb": 0.9, "Ca": 1.66, "V": 1.62, "F": -0.85}, "mean_basin_volumes_Å3": {"Rb": 24.2, "Ca": 11.2, "V": 10.1, "F": 15.1}}, "ground_state": {"method": "r²SCAN+U", "program": "our DFT code", "energy_above_hull_meV_per_atom": 0, "magnetic_order": "antiferromagnetic", "kind_of_order_is_decided_in_this_method": false}, "notes_on_the_results": {"notes": ["The remaining notes are on the crystal's structure and ground state.", "The magnetic order is undecided, since the lowest states are too close to rank with confidence.", "The gap depends on the order: in r²SCAN+U and on the same k-points, another state, with a net moment of 3.0 μB per formula unit, has a gap that is 0.09 eV narrower."]}, "run_times": {"this_property": ["Our DFT code, r²SCAN+U single point with Bader charges (20 atoms, 108 k-points, spin-polarised): 49 s on 4 vCPUs (AMD EPYC)."]}}